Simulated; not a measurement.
{"title": "SH* → S* + H*, at neighbouring atoms of two dimers in one row (Si–SH and Si–H) on Si(001)-2×1", "sort": "decomposition of an adsorbed fragment", "process": "epitaxy on Si from the vapour, or its doping, pretreatment or contamination", "equation": "SH* → S* + H*", "surface": "Si(001)-2×1: rows of dimers, eight to a cell. It is clean but for the reacting site. The site is neighbouring atoms of two dimers in one row (Si and Si), of which the first bears SH and the second H. In the equation, * marks a group on the surface.", "series": [{"series": "decomposition of an adsorbed fragment, as the reaction changes (crystal: Si; face: (001)-2×1; cover of the other sites: none; site: neighbouring atoms of two dimers in one row; other atom's group: H)", "what_changes": "the reaction", "here": "SH* → S* + H*, at neighbouring atoms of two dimers in one row (Si–SH and Si–H)"}, {"series": "decomposition of an adsorbed fragment, as the site changes (reaction: SH* → S* + H*; crystal: Si; face: (001)-2×1; cover of the other sites: none; other atom's group: H)", "what_changes": "the site", "here": "at neighbouring atoms of two dimers in one row (Si–SH and Si–H)"}, {"series": "decomposition of an adsorbed fragment, as the crystal changes (reaction: SH* → S* + H*; face: (001)-2×1; cover of the other sites: none; site: neighbouring atoms of two dimers in one row; other atom's group: H)", "what_changes": "the crystal", "here": "Si, at neighbouring atoms of two dimers in one row (Si–SH and Si–H)"}], "method": {"slab": "The slab has 7 atomic layers, and was built at the bulk's r²SCAN+rVV10 lattice constants. Its lowest two layers are held, as is the underside's ending of H. The top's reconstruction and cover were chosen, and weren't tested against others. For this record DFT relaxed all but the 64 held atoms of the slab's 147 (Si₁₁₂H₃₄S), in a periodic cell of 15.37 by 15.37 Å at 90° (2.36 nm²) that is 25 Å high. Any DFT that went into making the slab beforehand, as for its lattice constants, was done in our DFT code, another plane-wave PAW code.", "dft": "Plane-wave PAW DFT in VASP 6.6.1, with a cutoff of 500 eV, the single k-point (0.25, 0.25), Gaussian smearing of 0.02 eV and a dipole correction. The PAW datasets are VASP's H_GW, S_h and Si, whose projectors are applied in real space on slabs. Structures were converged on r²SCAN+rVV10's own forces, to 0.03 eV/Å unless a doubt says otherwise, by our optimiser, in which a learned potential only chooses the next point, or for some of this step's minima by a preconditioned L-BFGS on DFT's forces alone. Each energy is then a single point from a fresh start, with its total moment held at a whole number. Where a closed shell on a slab had orbitals that polarise easily, or a narrow gap, a start with opposed moments was tried too, and a triplet if that won, if the gap was narrow or, in r²SCAN+rVV10, if one atom had filled and empty levels close together. A molecule with a small gap was tried at other total moments. Other methods began from r²SCAN+rVV10's moments, and on a slab kept an open shell's total. The lowest state is given, and that search can miss a lower one. The values in HSE06-D3(BJ), rev-vdW-DF2 and RPBE are such single points on r²SCAN+rVV10's structures, and not those methods' own minima or saddles. RPBE has no dispersion term, so can put a state that dispersion binds, as it does a large adsorbed molecule, far too high. Short launches in RPBE start each run, seed its spins, and print the charges of r²SCAN+rVV10's orbitals, which they then hold still. Their energies and forces, of which VASP can warn, aren't used.", "search": "Paths were searched with the potential PET-MAD (PET-MAD-S 1.6, learned from r²SCAN without spin), with D3(BJ) added. From 18 choices of reacting atoms it relaxed 107 poses with the bonds half made, tried to climb from 18 of them to saddles, and drove the bonds from 10 other starts, and found 21 paths, repeats included. The choices were of these sorts: the group's H moves to a surface Si atom that is bonded to its site, and its S atom bonds to a surface Si atom that is bonded to its site; the group's H moves to a surface Si atom that is bonded to its site, and its S atom bonds to a surface Si atom that is two bonds from its site; the group's H moves to a surface Si atom that is bonded to its site, and its S atom bonds to a surface Si atom that is three or more bonds from its site; the group's H moves to a surface Si atom that is two bonds from its site, and its S atom bonds to a surface Si atom that is bonded to its site; the group's H moves to a surface Si atom that is two bonds from its site, and its S atom bonds to a surface Si atom that is three or more bonds from its site; the group's H moves to a surface Si atom that is three or more bonds from its site, and its S atom bonds to a surface Si atom that is bonded to its site; the group's H moves to a surface Si atom that is three or more bonds from its site, and its S atom bonds to a surface Si atom that is two bonds from its site; the group's H moves to a surface Si atom that is three or more bonds from its site, and its S atom bonds to a surface Si atom that is three or more bonds from its site. 6 of the lowest paths were then tried in DFT. A path, or another reaction altogether, may exist.", "zero_point_terms": "They are harmonic, from the vibrations of 10 atoms at and around the reacting bonds, with all the others held. Each is for r²SCAN+rVV10's own states, and needn't suit a method whose value is between others. DFT's are from central differences of 0.03 Å, which soften the turning of an X–H, so that a free H₂'s or HF's reads up to about 200i cm⁻¹. "}, "known_errors": ["This sort of step missed our check against measurements. Against a barrier that we estimated from the measured lifetime of SiH₃ on Si(001) and an assumed prefactor, with zero-point terms added and the lowest of our mechanisms, r²SCAN+rVV10 was 0.34 eV too low (36% of its size). On the same structures the error was 0.34 eV (37%) in HSE06-D3(BJ), 0.53 eV (56%) in rev-vdW-DF2, 0.40 eV (43%) in RPBE. These checks, and any counts of repeated searches, are from calculations in our DFT code, another code. On our DFT code's structures for 81 cases, VASP's barriers and energies differed from that code's by a mean 0.016 eV in r²SCAN+rVV10 (1.4% of their mean size), by 0.009 eV or less in HSE06-D3(BJ) and RPBE (under 1%), and by 0.031 eV in rev-vdW-DF2 (3%). In the 38 quickest of 64 cases that were repeated whole, r²SCAN+rVV10's values differed by a median 0.013 eV (1%). But three of those searches ended with another path or site, and had values up to fourfold, or 1.5 eV, apart.", "In 94 random steps of this kind, a second search with two to four times the tries found a path more than 0.1 eV lower, or one with no barrier, in 6, where barriers averaged 1.0 eV. Six slower ones hadn't ended, and neither search can find a mechanism that wasn't among its routes.", "In our DFT code, a finer k-mesh moved barriers and reaction energies by under 0.01 eV on average (under 1%), and by 0.17 eV at most.", "Energies are electronic ones, extrapolated to no smearing, with no zero-point, thermal or entropy terms and no spin–orbit coupling. They hold for this slab and coverage, and the slab's size wasn't varied for this case."], "reacting_bonds": {"where_the_product's_search_began": "the group's H moves to a surface Si atom that is two bonds from its site, and its S atom bonds to a surface Si atom that is bonded to its site", "bonds_to_form": ["H147–Si7", "S146–Si12"], "bonds_to_break": ["S146–H147"]}, "outcome": "No path for this step was found, so the barrier is unknown. One search ended thus: “The search hadn't ended after 73 DFT calculations.” The product is the lowest that a separate search with the potential found, relaxed by DFT.", "values": [{"quantity": "barrier", "definition": "No path was found.", "eV": null}, {"quantity": "reaction energy"}], "notes": ["HSE06-D3(BJ)'s exact exchange is on VASP's coarser grid (PRECFOCK = Fast). "], "states": {"about": "All of these are r²SCAN+rVV10's, unless a key names another method. An atom's number is its place in the cell, and a bonded neighbour is any atom within about 1.3 times the sum of the covalent radii, which at a saddle can be a mere contact. Energies count from the surface before the step, with any arriving gas far away. Stiff vibrations are the harmonic ones above 1300 cm⁻¹, of the atoms around the reacting bonds alone. An atom's moment is that within its Voronoi cell. A slab's gap and edges are those of the whole thin slab at its k-points, surface states and underside included, so they aren't the material's own. Those points omit Γ, so they can overstate even the slab's gap, and serve only to compare states. The dipole is the whole cell's, and is positive where its positive end is on top. Bader's charges are left out where their basins were doubtful, and on a slab with covalent bonds between like atoms, where their signs can mislead. Hirshfeld's are on another scale, and are usually several times smaller. ", "in_order": [{"state": "the surface before the step", "is": "a minimum", "energy_eV": 0.0, "lengths_Å": {"H147–Si7": 3.26, "S146–Si12": 3.86, "S146–H147": 1.35}, "stiff_vibrations_per_cm": [2609], "bonded_neighbours_Å": {"Si7": "Si8 2.33, Si19 2.38, Si23 2.39", "Si12": "Si24 2.34, Si28 2.34, Si11 2.41", "S146": "H147 1.35, Si11 2.15", "H147": "S146 1.35"}, "hirshfeld_charges_e": {"Si7": -0.09, "Si12": 0.01, "S146": -0.11, "H147": 0.04}, "moments_muB": {"cell": 0.0, "Si16": 0.63, "Si12": -0.62}, "gap_eV": {"r²SCAN+rVV10": 0.57, "HSE06-D3(BJ)": 0.92}, "band_edges_from_the_vacuum_eV": {"r²SCAN+rVV10": {"highest_filled": -5.25, "lowest_empty": -4.68}, "HSE06-D3(BJ)": {"highest_filled": -5.39, "lowest_empty": -4.47}}, "dipole_e_Å": -0.26}, {"state": "the surface after the step", "is": "a minimum", "lengths_Å": {"H147–Si7": 1.49, "S146–Si12": 2.17, "S146–H147": 4.26}, "stiff_vibrations_per_cm": [2172], "bonded_neighbours_Å": {"Si7": "H147 1.49, Si23 2.35, Si19 2.35, Si8 2.39", "Si12": "S146 2.17, Si11 2.32, Si28 2.33, Si24 2.33", "S146": "Si12 2.17, Si11 2.17", "H147": "Si7 1.49"}, "hirshfeld_charges_e": {"Si7": 0.07, "Si12": 0.04, "S146": -0.13, "H147": -0.07}, "moments_muB": {"cell": 0.0, "Si8": 0.64, "Si16": -0.64}, "gap_eV": {"r²SCAN+rVV10": 0.66, "HSE06-D3(BJ)": 1.03}, "band_edges_from_the_vacuum_eV": {"r²SCAN+rVV10": {"highest_filled": -5.33, "lowest_empty": -4.66}, "HSE06-D3(BJ)": {"highest_filled": -5.49, "lowest_empty": -4.46}}, "dipole_e_Å": -0.24}]}, "structures": {"about": "Positions in Å of the reacting groups and the atoms that hold them, with the vacuum along +z. The slab is periodic in its plane, so two bonded atoms may be printed a cell apart. The minima and saddles are r²SCAN+rVV10's.", "the surface before the step": "Si7 8.28 3.88 15.24; Si8 10.50 3.83 14.54; Si11 8.34 7.66 14.95; Si12 10.75 7.69 14.93; Si19 7.78 2.05 13.82; Si23 7.80 5.70 13.77; Si24 11.45 5.80 13.75; Si28 11.45 9.61 13.77; S146 7.42 7.75 16.89; H147 7.59 6.44 17.15", "the surface after the step": "Si7 8.35 3.80 15.02; Si8 10.75 3.83 14.98; Si11 8.45 7.69 14.79; Si12 10.76 7.69 14.79; Si19 7.80 1.86 13.81; Si23 7.77 5.70 13.77; Si24 11.44 5.70 13.77; Si28 11.45 9.67 13.77; S146 9.61 7.69 16.62; H147 7.83 3.82 16.41"}, "run_times": ["relaxations with the learned potential PET-MAD and D3(BJ) (147 atoms): 82 s on 8 vCPUs (Intel Xeon).", "r²SCAN+rVV10 relaxation in VASP, with the learned potential PET-MAD choosing the steps, 10 runs (147 atoms): 1,057 to 5,589 s each on 32 vCPUs (AMD EPYC, Intel Xeon).", "r²SCAN+rVV10 single point in VASP, after a rough start in RPBE, 14 runs (147 atoms): 2,441 to 4,633 s each on 32 vCPUs (AMD EPYC, Intel Xeon).", "search for the step's paths with the learned potential PET-MAD and D3(BJ) (147 atoms): 2,539 s on 16 vCPUs (AMD EPYC).", "r²SCAN+rVV10 search for saddles and their ends in VASP, with the learned potential PET-MAD choosing the steps (147 atoms): 87,097 s on 32 vCPUs (AMD EPYC).", "search for the lowest product with the learned potential PET-MAD and D3(BJ) (147 atoms): 324 s on 16 vCPUs (Intel Xeon).", "rev-vdW-DF2 single point in VASP, after a rough start in RPBE, 2 runs (147 atoms): 683 to 714 s each on 16 vCPUs (AMD EPYC, Intel Xeon).", "RPBE single point in VASP, after a rough start in RPBE, 2 runs (147 atoms): 564 to 582 s each on 16 vCPUs (AMD EPYC, Intel Xeon).", "HSE06-D3(BJ) single point in VASP, after a rough start in RPBE, 2 runs (147 atoms): 1,436 to 1,657 s each on 32 vCPUs (Intel Xeon).", "r²SCAN+rVV10 force constants by finite differences in VASP, 2 runs (147 atoms): 14,155 to 15,624 s each on 32 vCPUs (AMD EPYC, Intel Xeon).", "r²SCAN+rVV10 relaxation in VASP, by a preconditioned L-BFGS, 4 runs (147 atoms): 2,231 to 3,665 s each on 32 vCPUs (AMD EPYC, Intel Xeon)."]}